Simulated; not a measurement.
{"formula": "Ba3V2O7", "space_group": "I4/mmm", "property": "surface energy and band edges", "of": {"face": "(1 1 2)", "terminations": ["half a plane of BaO, with V at 0.52 Å beneath it as cut", "half a plane of BaO, with V at 0.52 Å beneath it as cut"]}, "method": {"name": "r²SCAN+U (U = 1 eV on V) on a slab", "program": "dft"}, "notes": ["Those differ slightly, which adds to the error of any difference between the runs, and can by itself fail a check.", "The cut leaves half of one plane on each side, and a face that ends in a whole plane can have very different values.", "The cut breaks 22.8 Ba–O (2.69 to 2.85 Å) and 8.2 V–O (1.96 to 2.02 Å) bonds per nm², for the two new faces together.", "The slab's two sides end in the same planes, but their atoms may lie differently, so its energy and stress are their means, and any pair of numbers has one for each.", "In the slab's middle, the orbitals that have a U started from the crystal's own filling. Near its faces they went on from a thinner slab's, which had started from that too. The free atoms were slightly shaken. The outer ions' other fillings weren't searched, and one may lie lower.", "The slab is bare and stoichiometric. A learned potential (PET-OMat) chose its cut and starting positions, from which r²SCAN+U relaxed it, with its middle held.", "The remaining notes are on the crystal's structure and ground state.", "r²SCAN+U can choose the wrong magnetic order, or give one to a crystal that really has none.", "A U can give moments to a compound with one d electron that really has none, as it does the metal SrVO₃, and VO₂, whose ions really pair."], "caution": "Some of these results are doubtful; see the notes after them.", "values": {"mean_surface_energy_J_per_m2": null, "ionisation_energy_eV": null, "electron_affinity_eV": null}, "structure": {"cell": {"a": 4.03, "c": 20.74}, "sites": [["Ba", "2a", 0, 0, 0], ["Ba", "4e", 0, 0, 0.1796], ["V", "4e", 0, 0, 0.4054], ["O", "2b", 0, 0, 0.5], ["O", "4e", 0, 0, 0.3169], ["O", "8g", 0, 0.5, 0.0938]], "relaxed_in": "r²SCAN+U (U = 1 eV on V)", "starting_structure": "a calculated one from the Open Quantum Materials Database", "slab": {"atoms": 144, "thickness_A": 16.5, "surface_cell": {"a": 5.7, "b": 21.51, "gamma": 90.0}}}, "ground_state": {"method": "r²SCAN+U", "program": "dft", "energy_above_hull_meV_per_atom": 52, "magnetic_order": "antiferromagnetic"}, "notes_on_the_results": {"notes": ["The slab, or the cell that it's set against, may not have kept the crystal's state of spins and orbitals. So its figures are unreliable, and none is given as a value.", "The remaining notes are on the crystal's structure and ground state.", "The lowest calculated mixture of competing phases rests on the fitted energy of V, with which that metal's compounds are usually off by 0.1 eV for each of its atoms, and seldom by over 0.3. Alloys and other metal-rich compounds of V are left out in r²SCAN+U, and one of them might lower the mixture."], "on_the_method": {"known_error": "None applies, since it gives no value."}}, "run_times": {"this_property": ["The learned potential PET-OMat, first guess at the structure, which DFT may not use (24 atoms): 13 s on 4 vCPUs (Intel Xeon).", "The learned potential PET-OMat, screening and relaxations of candidate slabs, 5 runs: from 8 s (at most 96 atoms) to 6.3 min (at most 200 atoms, 4 faces) on 16 vCPUs, summing to 17 min.", "r²SCAN+U relaxation in a fixed cell, 10 runs (spin-polarised): from 53 s (24 atoms, 16 k-points, cell with vacuum, 6 steps) to 38 min (120 atoms, 6 k-points, cell with vacuum, 22 steps) on 16 vCPUs (AMD EPYC), summing to 1.8 h.", "r²SCAN+U relaxation in a fixed cell (144 atoms, 8 k-points, spin-polarised, cell with vacuum, 12 steps): 25 min on 32 vCPUs (AMD EPYC).", "r²SCAN+U single point, 14 runs (spin-polarised): from 12 s (24 atoms, 100 k-points) to 12 min (120 atoms, 8 k-points, cell with vacuum) on 16 vCPUs (AMD EPYC), summing to 44 min.", "r²SCAN+U single point with band energies, 4 runs (spin-polarised): from 12 s (24 atoms, 75 k-points, bands at 1 k-point) to 18 min (144 atoms, 10 k-points, bands at 14 k-points, cell with vacuum) on 16 vCPUs (AMD EPYC), summing to 27 min.", "r²SCAN+U single point with band energies (24 atoms, 20 k-points, bands at 1 k-point, spin-polarised): 19 s on 4 vCPUs (AMD EPYC).", "HSE06 single point with band energies (24 atoms, 20 k-points, bands at 1 k-point, spin-polarised): 29 s on 16 vCPUs (AMD EPYC).", "HSE06 single point, with its SCF unconverged, 2 runs (24 atoms, 9 k-points, spin-polarised, cell with vacuum): 1.7 to 2.5 min each on 16 vCPUs (AMD EPYC).", "HSE06 single point (48 atoms, 6 k-points, spin-polarised, cell with vacuum): 2.3 h on 16 vCPUs (AMD EPYC).", "r²SCAN+U relaxation in a fixed cell (96 atoms, 8 k-points, spin-polarised, cell with vacuum, 21 steps): 2.9 h on 32 vCPUs (AMD EPYC).", "Together these used 196 vCPU-hours.", "These runs were for 5 cuts of its faces together."]}}